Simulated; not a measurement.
{"formula": "Y2Pt2O7", "space_group": "Fd-3m", "property": "band gap under pressure", "method": {"name": "r²SCAN, from cells of slightly less and more volume with the shape and atoms relaxed, at 0 K", "program": "dft", "known_error": "In our tests of r²SCAN on nine mostly stiff crystals without moments, the gap's dE/d ln V was on average 1.0 eV from the measured one and its dE/dP 7 meV per GPa, though a soft crystal's error per GPa can be many times that."}, "notes": ["The slopes leave out spin–orbit coupling, which can change them.", "The remaining notes are on the crystal's structure and ground state.", "In our tests on compounds of Rh, Ir, Pd, Pt or Au with oxygen or a halogen, the gap in r²SCAN was typically 30 to 50% narrower than HSE06's, which may itself be too wide."], "structure": {"origin_choice": 2, "cell": {"a": 10.185}, "sites": [["Y", "16c", 0, 0, 0], ["Pt", "16d", 0.5, 0.5, 0.5], ["O", "8a", 0.125, 0.125, 0.125], ["O", "48f", 0.4102, 0.125, 0.125]], "relaxed_in": "r²SCAN", "starting_structure": "a calculated one from the Materials Project"}, "values": {"gap_slope_with_pressure_meV_per_GPa": 14.4, "gap_slope_with_log_volume_eV": -3.06, "least_direct_gap_slope_with_log_volume_eV": -3.83, "hydrostatic_bulk_modulus_GPa": 212}, "ground_state": {"method": "r²SCAN", "program": "dft", "energy_above_hull_meV_per_atom": 0, "band_gap_eV": 1.82, "band_gap_with_spin_orbit_eV": 1.76, "magnetic_order": "none"}, "notes_on_the_results": {"notes": ["With 2% less and more volume (steps of 0.02 in ln V), and the shape and atoms relaxed, the pressure changes by +4.42 and −4.05 GPa, which is a bulk modulus of 212 GPa.", "The r²SCAN gap changes by +62 meV when squeezed and by −61 meV when stretched, so dE/d ln V is −3.06 eV and dE/dP is 14.4 meV per GPa.", "The least direct gap changes by +78 meV when squeezed and by −76 meV when stretched, so its dE/d ln V is −3.83 eV and its dE/dP is 18.1 meV per GPa."]}, "run_times": {"this_property": ["r²SCAN relaxation in a fixed cell (22 atoms, 5×5×5 k-mesh, 1 step): 8 s on 4 vCPUs (AMD EPYC 9R45).", "r²SCAN relaxation in a fixed cell, 2 runs (22 atoms, 5×5×5 k-mesh, 3 steps): 8 to 9 s each on 16 vCPUs (AMD EPYC).", "r²SCAN single point with band energies, 3 runs (22 atoms, 4×4×4 k-mesh, bands at 10 k-points): 8 to 11 s each on 4 vCPUs, summing to 30 s.", "Together these used 7.1 vCPU-minutes."]}}